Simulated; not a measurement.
{"formula": "Ba2Pt(OH)8", "space_group": "Pbca", "property": "band gap", "method": {"name": "HSE06, without phonons or spin–orbit coupling, but for the values that name the coupling", "program": "dft", "known_error": "We have no test on such crystals, and in our tests on nine compounds of Pd, Pt or Ir without moments, none an oxide, fluoride or chloride, HSE06 missed the measured gap by 0.3 eV on average, either way."}, "notes": ["If this gap lies between the filled and the empty d levels of Pt, excitations within that shell can absorb light far below it.", "The change that spin–orbit coupling makes to the gap is from HSE06 made self-consistent with it."], "values": {"band_gap_eV": 4.4, "gap_type": "direct", "valence_top_at": "Γ", "conduction_bottom_at": "Γ", "least_direct_gap_eV": 4.4, "band_gap_with_spin_orbit_eV": 4.37, "least_direct_gap_with_spin_orbit_eV": 4.37}, "structure": {"cell": {"a": 8.633, "b": 8.711, "c": 10.338}, "sites": [["Ba", "8c", 0.2143, 0.2211, 0.2744], ["Pt", "4a", 0, 0, 0], ["O", "8c", 0.0013, 0.7177, 0.4314], ["O", "8c", 0.067, 0.5735, 0.1306], ["O", "8c", 0.0725, 0.5741, 0.674], ["O", "8c", 0.2181, 0.0246, 0.9343], ["H", "8c", 0.0097, 0.5176, 0.7382], ["H", "8c", 0.029, 0.7172, 0.0058], ["H", "8c", 0.0308, 0.0198, 0.5905], ["H", "8c", 0.2162, 0.5421, 0.0105]], "relaxed_in": "r²SCAN", "starting_structure": "a calculated one from the Materials Project"}, "ground_state": {"method": "r²SCAN", "program": "dft", "energy_above_hull_meV_per_atom": 0, "band_gap_eV": 2.96, "band_gap_with_spin_orbit_eV": 2.93, "magnetic_order": "none"}, "run_times": {"this_property": ["HSE06 single point with band energies (76 atoms, 3×3×3 k-mesh, bands at 7 k-points): 1.7 min on 32 vCPUs (Intel Xeon).", "HSE06 single point (76 atoms, 4 k-points): 26 s on 16 vCPUs (Intel Xeon).", "HSE06+SOC single point (76 atoms, 4 k-points): 3.2 min on 32 vCPUs (Intel Xeon).", "Together these used 2.7 vCPU-hours."]}}